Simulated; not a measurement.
{"formula": "BaNi(CO3)2", "space_group": "R-3", "property": "effective masses", "method": {"name": "r²SCAN+U without spin–orbit coupling or phonons, as the bare bands' conductivity masses, averaged over each edge's carriers at 300 K", "program": "The DFT code and BoltzTraP2 26.3.1"}, "notes": ["A carrier's mass is the harmonic mean over directions.", "The distance to the next band is the least at one k-point, among the states within 0.1 eV of the edge.", "The masses are averaged over magnetic domains.", "The moments are held in their order, which a real crystal may have lost at 300 K. Another order, even of nearly the same energy, can halve or double a heavy mass.", "Values are capped at 50 mₑ. A heavier mass is only rough, and the interpolation's noise can make it far too light.", "These masses can depend strongly on the U, and with the same U two codes differed by a quarter in one of our tests. Real carriers in such a crystal may hop as small polarons, which are left out.", "The remaining notes are on the crystal's structure and ground state.", "In our tests on oxides of divalent Mn or Ni, the gap in r²SCAN with a U was mostly too narrow, by up to 1.8 eV.", "r²SCAN+U can choose the wrong magnetic order, or give one to a crystal that really has none."], "caution": "Some of these results are doubtful; see the notes after them.", "values": {"electron_mass_mₑ": 5.4, "electron_masses_by_direction_mₑ": {"in the ab plane": 3.6, "along c": "over 50"}, "electron_density_of_states_mass_mₑ": 11, "effective_density_of_conduction_states_at_300_K_per_cm3": 8.5e+20, "distance_to_the_next_conduction_band_of_its_spin_eV": 0.15, "hole_mass_mₑ": 4.1, "hole_masses_by_direction_mₑ": {"in the ab plane": 3.2, "along c": 8.7}, "hole_density_of_states_mass_mₑ": 6.9, "effective_density_of_valence_states_at_300_K_per_cm3": 4.5e+20, "distance_to_the_next_valence_band_of_its_spin_eV": 0.0}, "structure": {"cell": {"a": 4.982, "c": 17.132}, "sites": [["Ba", "3a", 0, 0, 0], ["Ni", "3b", 0, 0, 0.5], ["C", "6c", 0, 0, 0.2353], ["O", "18f", 0.0791, 0.2883, 0.238]], "relaxed_in": "r²SCAN+U (U = 2.4 eV on Ni)", "starting_structure": "a guess, made by putting other elements into a known structure and scaling its cell"}, "ground_state": {"method": "r²SCAN+U", "program": "dft", "energy_above_hull_meV_per_atom": 34, "magnetic_order": "antiferromagnetic"}, "notes_on_the_results": {"notes": ["Electrons: 3.61 mₑ in the ab plane and 420 along c, with a harmonic mean of 5.39. Their density-of-states mass, with all bands and valleys, is 10.5 mₑ. At the edge's own wavevector, the next band of its spin lies 0.28 eV higher. Among the states within 0.1 eV of the edge, that vertical distance falls to about 0.15 eV.", "The magnetic cell is twice as large as the crystal's primitive cell. That folds the bands, so the next band can be the same one, brought from another wavevector."], "on_the_method": {"known_error": "We have no test on magnets or on bands as narrow as its electrons' and holes', whose masses depend strongly on the functional and the U, and whose real carriers often hop as small polarons."}}, "run_times": {"this_property": ["r²SCAN+U single point with band energies, 4 runs (20 atoms, 200 k-points, spin-polarised): from 44 s (bands at 127 k-points) to 76 s (bands at 320 k-points) on 16 vCPUs (AMD EPYC), summing to 4.2 min.", "BoltzTraP2, band interpolation and Boltzmann transport (20 atoms, 14 bands, 384 irreducible k-points): 5 s on 4 vCPUs (AMD EPYC).", "Together these used 67 vCPU-minutes."]}}